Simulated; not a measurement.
{"formula": "NaCO2Br", "space_group": "C2/m", "property": "relaxed structure and formation energy", "method": {"name": "r²SCAN", "program": "dft", "known_error": "On oxides and halides in our tests, it missed measured formation enthalpies by 0.07 eV per atom and volumes by 1% on average. Its competing phases and elements may have used any of our builds. Put on one zero, their energies agreed within 0.13 meV per atom in nine of ten, but about one magnetic run in fifty ended in another state."}, "notes": ["A learned potential took the relaxation's first steps, and DFT finished it. No distortion of lower symmetry was looked for, except any that an order of spins or orbitals brings, so the crystal may be unstable against one.", "The hull is built from a list of measured and predicted phases of these elements, in the same method. Most of those were relaxed by a learned potential and then loosely by DFT, which in a few left the potential's cell as it was.", "Our list of phases has no other structure of this formula, so none was compared.", "The gap in r²SCAN is typically 20 to 30% too narrow, by our tests."], "structure": {"cell": {"a": 5.778, "b": 5.81, "c": 6.756, "beta": 113.35}, "sites": [["Na", "2a", 0, 0, 0], ["C", "2c", 0, 0, 0.5], ["O", "4i", 0.125, 0, 0.4015], ["Br", "2b", 0, 0.5, 0]], "relaxed_in": "r²SCAN", "before_relaxation": {"source": "a calculated one from the Alexandria database", "space_group": "C2/m", "cell": {"a": 5.833, "b": 5.89, "c": 7.017, "beta": 112.65}, "sites": [["Na", "2a", 0, 0, 0], ["C", "2c", 0, 0, 0.5], ["O", "4i", 0.1219, 0, 0.4001], ["Br", "2b", 0, 0.5, 0]]}}, "values": {"formation_energy_eV_per_atom": -1.508, "energy_above_hull_meV_per_atom": 34, "cohesive_energy_eV_per_atom": 4.65, "band_gap_eV": 4.67, "gap_is_direct": false, "least_direct_gap_eV": 4.75, "density_g_per_cm3": 2.34, "volume_Å3_per_atom": 20.82, "magnetic_order": "none", "dimensions_of_bonding": 3, "is_polar": false, "nearest_neighbours_Å": {"C–O": 1.16, "Na–O": 2.51, "Na–Br": 2.89}, "neighbours": {"Na": "2 O at 2.51 Å (180° apart) and 4 Br (2 at 2.89 and 2 at 2.91 Å) [NaO₂Br₄ octahedron, angles 82 to 98°]", "C": "2 O at 1.16 Å (180° apart)", "O": "1 C at 1.16 Å and 1 Na at 2.51 Å", "Br": "4 Na (2 at 2.89 and 2 at 2.91 Å)"}, "lowest_mixture_of_other_formulas": [{"formula": "CO2", "space_group": "Pa-3", "share_of_atoms": 0.6, "formation_energy_eV_per_atom": -1.365, "structure_is_from": "the Materials Project"}, {"formula": "NaBr", "space_group": "Fm-3m", "share_of_atoms": 0.4, "formation_energy_eV_per_atom": -1.807, "structure_is_from": "the Materials Project"}], "energy_above_that_mixture_meV_per_atom": 34}, "notes_on_the_results": {"notes": ["Through its 2 O and 4 Br, Na shares edges with 4 Na, and corners with 4 Na (Na–Br–Na 180°). That count leaves out C.", "The formation energy is relative to bcc Na, graphite, O₂ molecules and solid Br₂.", "No moments survive from a start with parallel spins.", "The band gap is indirect, from the zone-boundary point k = (0.5, 0.5, 0) to Γ. The least direct gap lies at Γ. Here k is in the reciprocal axes of the conventional cell."]}, "run_times": {"relaxation_and_ground_state": ["The learned potential PET-MAD, first guess at the structure, which DFT may not use (5 atoms): 8 s on 4 vCPUs (AMD EPYC).", "r²SCAN single point, 2 runs (5 atoms): 9 s (384 k-points) and 11 s (96 k-points, spin-polarised) on 4 vCPUs (Intel Xeon).", "r²SCAN relaxation (5 atoms, 96 k-points, 6 steps): 9 s on 4 vCPUs (Intel Xeon).", "r²SCAN single point with band energies, 2 runs (5 atoms, 96 k-points): 4 s (bands at 18 k-points) and 14 s (bands at 164 k-points) on 4 vCPUs (Intel Xeon).", "Together these used 3.7 vCPU-minutes."]}}